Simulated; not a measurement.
{"formula": "SrCo4Si6", "space_group": "I-42m", "property": "electric field gradients and quadrupole couplings", "method": {"name": "r²SCAN", "program": "dft", "known_error": "In our tests on 74 crystals, 83 quadrupole couplings of various elements lay typically 10% from the measured ones, and within 25% four times in five, though small ones can be far off."}, "notes": ["The gradients are for atoms at rest. Vzz is the tensor's principal value of largest size. A coupling is the size of eQVzz/h, for the isotope's tabulated quadrupole moment Q (Stone, IAEA, INDC(NDS)-0833, 2021). A site's number counts its element's sites in the structure's order.", "The remaining notes are on the crystal's structure and ground state.", "r²SCAN puts the magnetic metals Cr, Fe and Co too low in energy beside many of their compounds, so one that has been made can seem unstable, most of all where that element is among its competing phases."], "caution": "Some of these results are doubtful; see the notes after them.", "structure": {"cell": {"a": 6.115, "c": 8.249}, "sites": [["Sr", "2a", 0, 0, 0], ["Co", "8i", 0.1661, 0.1661, 0.4088], ["Si", "4c", 0, 0.5, 0], ["Si", "8i", 0.1845, 0.1845, 0.6913]], "relaxed_in": "r²SCAN", "starting_structure": "a calculated one from the Alexandria database"}, "values": {"sites": {"Sr": {"Vzz_1e21_V_per_m2": 9.32, "asymmetry": 0.0, "isotope": "87Sr", "quadrupole_coupling_size_MHz": 68.7, "highest_NQR_line_MHz": 11.5}, "Co": {"Vzz_1e21_V_per_m2": -4.01, "asymmetry": 0.93, "Vzz_axis": "at 34° to its shortest bond (to Si)", "isotope": "59Co", "quadrupole_coupling_size_MHz": 40.7, "highest_NQR_line_MHz": 7.91}, "Si1": {"Vzz_1e21_V_per_m2": 5.83, "asymmetry": 0.05}, "Si2": {"Vzz_1e21_V_per_m2": -6.95, "asymmetry": 0.28}}}, "ground_state": {"method": "r²SCAN", "program": "dft", "energy_above_hull_meV_per_atom": 163, "magnetic_order": "none"}, "notes_on_the_results": {"notes": ["By Löwdin's projections, Co's d orbitals hold 8.05 electrons, and dxy + dx²−y² − (dxz + dyz)/2 − dz² is −0.09, with z along the axis of Vzz. These counts move charge from anions to cations, so they compare only between sites with like neighbours, and to about 0.03 electron. A positive imbalance makes Vzz more positive, but uneven p orbitals, which aren't counted, often outweigh it.", "At Sr, Si1 and Si2, a coarser mesh of k-points may change the gradient by up to a quarter, or by 0.04 × 10²¹ V/m² where it is small.", "Where the asymmetry is near 1, Vzz's sign and axis say little."]}, "run_times": {"this_property": ["r²SCAN single point with electric field gradients (11 atoms, 11×11×11 k-mesh): 15 s on 16 vCPUs (Intel Xeon).", "r²SCAN single point with electric field gradients (11 atoms, 600 k-points): 31 s on 4 vCPUs (Intel Xeon).", "r²SCAN single point (11 atoms, 600 k-points): 36 s on 4 vCPUs (Intel Xeon).", "Together these used 8.5 vCPU-minutes."]}}